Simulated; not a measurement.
{"formula": "Rb4Pa3US12", "space_group": "Im-3m", "property": "altermagnetism and spin splitting", "method": {"name": "r²SCAN+rVV10", "program": "dft", "known_error": "Its classing of a given order agreed with a second analysis for all 137 antiferromagnets in our tests, so it is as sure as the calculated order and structure."}, "notes": ["In the calculated order, spins are opposed in half of the U–U pairs at 9.05 Å and in 2/3 at 10.45 Å. The real crystal's pattern can be another.", "The values leave out spin–orbit coupling.", "The remaining notes are on the crystal's structure and ground state.", "Few compounds of Pa have been made, so a missing competing phase is likelier than usual.", "A partly filled 5f shell has several states in r²SCAN, and a calculation can end in one that is up to 0.1 eV per atom above the lowest, with another gap and another ranking of the magnetic orders.", "The moments on uranium are the spins alone, without the orbital moment, which opposes the spin and is usually as large or larger. The real moments on uranium, and their order, may be quite different, or they may vanish.", "r²SCAN puts the filled 5f levels of uranium too high and the empty ones too low, so the real gap may be much wider than r²SCAN's.", "With spin–orbit coupling a gap in r²SCAN+rVV10 is usually too narrow, so it needn't be nearer the real one than the gap without.", "r²SCAN+rVV10 can choose the wrong magnetic order, or give one to a crystal that really has none."], "caution": "The crystal's structure or ground state is in some doubt; see the notes after the results.", "structure": {"cell": {"a": 10.45}, "sites": [["Rb", "8c", 0.25, 0.25, 0.25], ["Pa", "6b", 0, 0.5, 0.5], ["U", "2a", 0, 0, 0], ["S", "12d", 0.25, 0, 0.5], ["S", "12e", 0.249, 0, 0]], "relaxed_in": "r²SCAN+rVV10", "starting_structure": "a calculated one from the Alexandria database"}, "values": {"is_altermagnet": false, "largest_spin_moment_within_a_sphere_μB": 1.17}, "ground_state": {"method": "r²SCAN+rVV10", "program": "dft", "energy_above_hull_meV_per_atom": 1, "magnetic_order": "antiferromagnetic"}, "notes_on_the_results": {"notes": ["It isn't an altermagnet, since a translation takes one spin's atoms to the other's, which makes the two spins' bands the same at every k-point. None of the orders that were searched is one.", "The remaining notes are on the crystal's structure and ground state.", "The spins lie 9.0 Å or more apart and hardly couple, so they would be paramagnetic at all but the lowest temperatures.", "The ground state's band edges weren't searched for again with spin–orbit coupling, so its gap with that may be too wide."]}}